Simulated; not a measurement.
{"formula": "SiC", "space_group": "R3m", "property": "effective masses", "method": {"name": "r²SCAN without spin–orbit coupling or phonons, as the bare bands' conductivity masses, averaged over each edge's carriers at 300 K", "program": "Our DFT code and BoltzTraP2 26.3.1", "known_error": "Our tests don't cover masses that fail their checks, or that are from a gap under 0.1 eV."}, "notes": ["Carrier masses, by BoltzTraP2 on our DFT code's bands in r²SCAN without spin–orbit coupling, whose gap is 2.36 eV. They are averaged over the carriers in all of a band edge's valleys at 300 K, with one relaxation time. Below, k is in the reciprocal axes of the conventional cell. The figures in these notes are only a guide, and aren't given as values.", "The remaining notes are on the crystal's structure and ground state.", "The gap in r²SCAN is typically 20 to 30% too narrow, by our tests."], "caution": "Some of these results are doubtful; see the notes after them.", "values": {"electron_mass_mₑ": null, "hole_mass_mₑ": null}, "structure": {"cell": {"a": 3.078, "c": 219.052}, "sites": [["Si", "3a", 0, 0, 0], ["Si", "3a", 0, 0, 0.023], ["Si", "3a", 0, 0, 0.046], ["Si", "3a", 0, 0, 0.092], ["Si", "3a", 0, 0, 0.115], ["Si", "3a", 0, 0, 0.1609], ["Si", "3a", 0, 0, 0.1839], ["Si", "3a", 0, 0, 0.2299], ["Si", "3a", 0, 0, 0.2529], ["Si", "3a", 0, 0, 0.2989], ["Si", "3a", 0, 0, 0.3219], ["Si", "3a", 0, 0, 0.3678], ["Si", "3a", 0, 0, 0.4023], ["Si", "3a", 0, 0, 0.4368], ["Si", "3a", 0, 0, 0.4713], ["Si", "3a", 0, 0, 0.5058], ["Si", "3a", 0, 0, 0.5402], ["Si", "3a", 0, 0, 0.5747], ["Si", "3a", 0, 0, 0.6092], ["Si", "3a", 0, 0, 0.6437], ["Si", "3a", 0, 0, 0.6782], ["Si", "3a", 0, 0, 0.7241], ["Si", "3a", 0, 0, 0.7471], ["Si", "3a", 0, 0, 0.7931], ["Si", "3a", 0, 0, 0.8161], ["Si", "3a", 0, 0, 0.8621], ["Si", "3a", 0, 0, 0.8851], ["Si", "3a", 0, 0, 0.931], ["Si", "3a", 0, 0, 0.954], ["C", "3a", 0, 0, 0.0086], ["C", "3a", 0, 0, 0.0316], ["C", "3a", 0, 0, 0.0546], ["C", "3a", 0, 0, 0.1006], ["C", "3a", 0, 0, 0.1236], ["C", "3a", 0, 0, 0.1695], ["C", "3a", 0, 0, 0.1925], ["C", "3a", 0, 0, 0.2385], ["C", "3a", 0, 0, 0.2615], ["C", "3a", 0, 0, 0.3075], ["C", "3a", 0, 0, 0.3305], ["C", "3a", 0, 0, 0.3765], ["C", "3a", 0, 0, 0.411], ["C", "3a", 0, 0, 0.4454], ["C", "3a", 0, 0, 0.4799], ["C", "3a", 0, 0, 0.5144], ["C", "3a", 0, 0, 0.5489], ["C", "3a", 0, 0, 0.5834], ["C", "3a", 0, 0, 0.6179], ["C", "3a", 0, 0, 0.6523], ["C", "3a", 0, 0, 0.6868], ["C", "3a", 0, 0, 0.7328], ["C", "3a", 0, 0, 0.7558], ["C", "3a", 0, 0, 0.8017], ["C", "3a", 0, 0, 0.8247], ["C", "3a", 0, 0, 0.8707], ["C", "3a", 0, 0, 0.8937], ["C", "3a", 0, 0, 0.9397], ["C", "3a", 0, 0, 0.9627]], "relaxed_in": "r²SCAN", "starting_structure": "a calculated one from the Materials Project"}, "ground_state": {"method": "r²SCAN", "program": "our DFT code", "energy_above_hull_meV_per_atom": 0, "magnetic_order": "none"}, "notes_on_the_results": {"notes": ["Electrons, whose edge lies at the zone-boundary point k = (0, 0.5, 1): 0.36 mₑ in the ab plane and 6.70 along c, with a harmonic mean of 0.52. Their density-of-states mass, with all bands and valleys, is 1.21 mₑ. At the edge's own wavevector, the next band lies 0.02 eV higher. Among the states within 0.1 eV of the edge, that vertical distance is no smaller.", "Holes, whose edge lies at Γ: 1.60 mₑ in the ab plane and 17.8 along c, with a harmonic mean of 2.29. Their density-of-states mass, with all bands and valleys, is 2.36 mₑ. Two bands meet at the edge.", "These masses aren't settled, since they fail our usual checks: the holes' interpolated slopes are too far from the calculated ones.", "The remaining notes are on the crystal's structure and ground state.", "Another structure of this formula is level with the crystal within the error of its estimate. The estimate rests on a stored DFT result in VASP's r²SCAN, shifted by a fit to the scale of our DFT code's r²SCAN. Only the shift depends on a structure that a learned potential relaxed."]}, "run_times": {"this_property": ["Our DFT code, r²SCAN single point with band energies, 11 runs (58 atoms, 64 k-points): from 12 s (bands at 3 k-points) to 5.9 min (bands at 320 k-points) on 16 vCPUs, summing to 23 min.", "BoltzTraP2, band interpolation and Boltzmann transport (58 atoms, 37 bands, 64 irreducible k-points): 63 s on 4 vCPUs (AMD EPYC).", "Together these used 6.2 vCPU-hours."]}}